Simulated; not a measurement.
{"formula": "Cu2AlCrO4", "space_group": "P-3m1", "property": "electric field gradients and quadrupole couplings", "method": {"name": "r²SCAN+U (U = 1 eV on Cr)", "program": "dft", "known_error": "In our tests on 74 crystals, none a known magnet or with a U, 83 quadrupole couplings lay typically 10% from the measured ones, but small ones can be far off, and in four salts with nearly degenerate d orbitals Fe's Mössbauer splittings were mostly 1.6 to 3 times too large."}, "notes": ["The gradients are for atoms at rest. Vzz is the tensor's principal value of largest size. A coupling is the size of eQVzz/h, for the isotope's tabulated quadrupole moment Q (Stone, IAEA, INDC(NDS)-0833, 2021). A site's number counts its element's sites in the structure's order.", "The gradients are those of the magnetic state, whose order, uneven filling of the orbitals or slight distortion can give a site a gradient or an asymmetry that the structure's symmetry forbids. Where it makes a site's atoms differ, the largest is given. An NQR line leaves out the hyperfine field of that order, which would split it.", "The remaining notes are on the crystal's structure and ground state.", "r²SCAN binds monovalent Cu in oxides too weakly against divalent Cu and the metal, by about 0.1 eV for each Cu atom in our test against measurement. So it makes Cu₂O unstable against CuO and Cu, though the real one is stable.", "In our tests on oxides, the gap in r²SCAN with a U missed measured ones by 0.5 eV on average, and was about as often too wide as too narrow.", "r²SCAN+U can choose the wrong magnetic order, or give one to a crystal that really has none."], "caution": "The crystal's structure or ground state is in some doubt; see the notes after the results.", "structure": {"cell": {"a": 2.9, "c": 11.388}, "sites": [["Cu", "2d", "1/3", "2/3", 0.2467], ["Al", "1a", 0, 0, 0], ["Cr", "1b", 0, 0, 0.5], ["O", "2d", "1/3", "2/3", 0.0833], ["O", "2d", "1/3", "2/3", 0.4082]], "relaxed_in": "r²SCAN+U (U = 1 eV on Cr)", "starting_structure": "a calculated one from the Open Quantum Materials Database"}, "values": {"sites": {"Cu": {"Vzz_1e21_V_per_m2": -7.72, "asymmetry": 0.0, "Vzz_axis": "along c (towards a neighbouring O)", "isotope": "63Cu", "quadrupole_coupling_size_MHz": 41.0, "highest_NQR_line_MHz": 20.5}, "Al": {"Vzz_1e21_V_per_m2": 1.21, "asymmetry": 0.05, "isotope": "27Al", "quadrupole_coupling_size_MHz": 4.28, "highest_NQR_line_MHz": 1.28}, "Cr": {"Vzz_1e21_V_per_m2": 0.93, "asymmetry": 0.41, "isotope": "53Cr", "quadrupole_coupling_size_MHz": 3.38, "highest_NQR_line_MHz": 1.74}, "O1": {"Vzz_1e21_V_per_m2": 2.81, "asymmetry": 0.03, "isotope": "17O", "quadrupole_coupling_size_MHz": 1.74, "highest_NQR_line_MHz": 0.522}, "O2": {"Vzz_1e21_V_per_m2": 3.38, "asymmetry": 0.04, "isotope": "17O", "quadrupole_coupling_size_MHz": 2.09, "highest_NQR_line_MHz": 0.628}}}, "ground_state": {"method": "r²SCAN+U", "program": "dft", "energy_above_hull_meV_per_atom": 9, "magnetic_order": "antiferromagnetic"}, "notes_on_the_results": {"notes": ["Among the atoms of Cu, Vzz lies along 2 different directions.", "By Löwdin's projections, Cu's d orbitals hold 9.66 electrons, and dxy + dx²−y² − (dxz + dyz)/2 − dz² is +0.29, with z along the axis of Vzz. These counts move charge from anions to cations, so they compare only between sites with like neighbours, and to about 0.03 electron. A positive imbalance makes Vzz more positive, but uneven p orbitals, which aren't counted, often outweigh it.", "The remaining notes are on the crystal's structure and ground state.", "A non-collinear magnetic order, of which none was calculated, is likely to be lower.", "In its magnetic order, a distortion strains the crystal by up to 0.2% and shifts atoms by up to 0.02 Å, which is averaged out in the structure that is given."]}, "run_times": {"this_property": ["r²SCAN+U single point with electric field gradients (32 atoms, 192 k-points, spin-polarised): 90 s on 16 vCPUs (AMD EPYC).", "r²SCAN+U single point (32 atoms, 192 k-points, spin-polarised): 1.7 min on 16 vCPUs (AMD EPYC).", "Together these used 51 vCPU-minutes."]}}